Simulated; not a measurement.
{"formula": "PbZr(PO4)2", "space_group": "C2/m", "property": "orbital make-up of the electronic states", "method": {"name": "r²SCAN, with Löwdin's projections of the states", "program": "our DFT code", "known_error": "In our tests on 61 crystals, our DFT code and VASP agreed within 0.05 eV on a centre and 1 point on a share nine times in ten, but another choice of orbitals often changes a share by 10 to 60% of itself, and typically moves a centre by 0.1 eV, or by 0.3 for an early metal's d and 0.7 for a metal's p."}, "notes": ["Our DFT code projects the states on free atoms' orbitals, made orthogonal by Löwdin's method, and our own script averages over energy, so counts and shares are approximate.", "A shell's centre is the mean energy of the middle 80% of its filled states, over all its element's atoms, and its marks are the means around their 10% and 90% points. Its count includes its share of the bonds, so a formally empty shell has one too.", "What a shell has below the lowest energy that is counted, as in the 2s bands of N, O and F, is left out, so its count can be short.", "Energies are from the valence-band top, and states are counted down to −12 eV, or −17 for Pb 6s. A shell may have gaps between its marks, so its centre is a mean and needn't be a level. Weight in a distant band can pull a mark far out, and the centre too.", "The shares of the highest filled and the lowest empty state are means over any states that are degenerate with them. Those within 0.3 eV can differ, since a flatter band nearby can outweigh that state.", "The rest of the states lies in shells that aren't named, such as most elements' outer s, or in no orbital, as between the atoms. Most metals' empty p shells aren't projected on, so their neighbours' counts and shares take in part of that weight.", "These states are calculated without spin–orbit coupling, which would split Pb 6p.", "The remaining notes are on the crystal's structure and ground state.", "The gap in r²SCAN is typically 20 to 30% too narrow, by our tests.", "With spin–orbit coupling a gap in r²SCAN is usually too narrow, so it needn't be nearer the real one than the gap without."], "values": {"filled_shells": {"Pb 6s": {"electrons_per_atom": 2.0, "centre_eV": -4.92, "lower_mark_eV": -7.1, "upper_mark_eV": -0.7}, "Pb 6p": {"electrons_per_atom": 0.7, "centre_eV": -3.22, "lower_mark_eV": -5.8, "upper_mark_eV": -1.4}, "Zr 4d": {"electrons_per_atom": 1.7, "centre_eV": -4.1, "lower_mark_eV": -7.5, "upper_mark_eV": -1.1}, "P 3p": {"electrons_per_atom": 1.0, "centre_eV": -4.93, "lower_mark_eV": -6.2, "upper_mark_eV": -2.3}, "O 2p": {"electrons_per_atom": 5.0, "centre_eV": -2.69, "lower_mark_eV": -6.2, "upper_mark_eV": -0.5}}, "shares_within_0.3_eV_of_the_valence_band_top_percent": {"O 2p": 90, "Pb 6s": 6, "P 3p": 1, "Zr 4d": 1, "the rest": 2}, "shares_within_0.3_eV_of_the_conduction_band_bottom_percent": {"Zr 4d": 80, "Pb 6p": 7, "O 2p": 7, "P 3p": 2, "the rest": 4}, "shares_of_the_highest_filled_state_percent": {"O 2p": 85, "Pb 6s": 12, "P 3p": 1, "the rest": 2}, "shares_of_the_lowest_empty_state_percent": {"Zr 4d": 80, "Pb 6p": 10, "O 2p": 5, "P 3p": 2, "the rest": 4}}, "structure": {"cell": {"a": 8.405, "b": 5.359, "c": 7.577, "beta": 91.63}, "sites": [["Pb", "2a", 0, 0, 0], ["Zr", "2c", 0, 0, 0.5], ["P", "4i", 0.3603, 0, 0.7295], ["O", "4i", 0.2324, 0, 0.5807], ["O", "4i", 0.2968, 0, 0.9133], ["O", "8j", 0.0348, 0.2646, 0.299]], "relaxed_in": "r²SCAN", "starting_structure": "a calculated one, made by putting other elements into a structure from the Materials Project or the Crystallography Open Database and relaxing it with the learned potential PET-OMat"}, "ground_state": {"method": "r²SCAN", "program": "our DFT code", "energy_above_hull_meV_per_atom": 19, "magnetic_order": "none"}, "notes_on_the_results": {"notes": ["The remaining notes are on the crystal's structure and ground state.", "Another structure of this formula, one built by analogy with a form of PbSnP₂O₈, in space group P2_1/c, lies 19 meV per atom below the crystal."]}, "run_times": {"this_property": ["Our DFT code, r²SCAN single point with density of states (12 atoms, 144 k-points, 1,152-point k-mesh for the density of states): 28 s on 16 vCPUs (Intel Xeon)."]}}